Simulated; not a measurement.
{"formula": "CsNO2", "space_group": "P3_121", "property": "band gap under pressure", "method": {"name": "r²SCAN, from cells of slightly less and more volume with the shape and atoms relaxed, at 0 K", "program": "dft", "known_error": "In our tests of r²SCAN on nine mostly stiff crystals without moments, the gap's dE/d ln V was on average 1.0 eV from the measured one and its dE/dP 7 meV per GPa, though a soft crystal's error per GPa can be many times that."}, "notes": ["The remaining notes are on the crystal's structure and ground state.", "The gap in r²SCAN is typically 20 to 30% too narrow, by our tests."], "caution": "Some of these results are doubtful; see the notes after them.", "values": {"gap_slope_with_pressure_meV_per_GPa": -40.5, "gap_slope_with_log_volume_eV": 0.75, "least_direct_gap_slope_with_log_volume_eV": 0.45, "hydrostatic_bulk_modulus_GPa": 18.5}, "structure": {"cell": {"a": 5.934, "c": 7.889}, "sites": [["Cs", "3a", 0.303, 0, "1/3"], ["N", "3b", 0.3166, 0, "5/6"], ["O", "6c", 0.1087, 0.4847, 0.0524]], "relaxed_in": "r²SCAN", "starting_structure": "a calculated one from the Materials Project"}, "ground_state": {"method": "r²SCAN", "program": "dft", "energy_above_hull_meV_per_atom": 0, "band_gap_eV": 2.79, "magnetic_order": "none"}, "notes_on_the_results": {"notes": ["With 2% less and more volume (steps of 0.02 in ln V), and the shape and atoms relaxed, the pressure changes by +0.39 and −0.35 GPa, which is a bulk modulus of 18.5 GPa. Each 1% of volume changes a by 0.34% and c by 0.31%.", "The r²SCAN gap changes by −15 meV when squeezed and by +15 meV when stretched, so dE/d ln V is 0.75 eV and dE/dP is −40.5 meV per GPa.", "The least direct gap changes by −9 meV when squeezed and by +9 meV when stretched, so its dE/d ln V is 0.45 eV and its dE/dP is −24.3 meV per GPa.", "A slope of under 1 eV in the volume is within the method's error, so even its sign is unsure."]}, "run_times": {"this_property": ["r²SCAN relaxation in a fixed cell, 5 runs (12 atoms, 240 k-points): from 12 s (4 steps) to 18 s (6 steps) on 16 vCPUs, summing to 71 s.", "r²SCAN single point with band energies, 3 runs (12 atoms, bands at 38 k-points): from 13 s to 15 s (both of those: 36 k-points) on 4 vCPUs (AMD EPYC), summing to 43 s.", "Together these used 22 vCPU-minutes."]}}